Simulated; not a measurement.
{"formula": "Sb3SeBr7", "space_group": "P3m1", "property": "electric field gradients and quadrupole couplings", "method": {"name": "r²SCAN+rVV10", "program": "dft", "known_error": "In our tests on 74 crystals, 83 quadrupole couplings of various elements lay typically 10% from the measured ones, and within 25% four times in five, though small ones can be far off."}, "notes": ["The gradients are for atoms at rest. Vzz is the tensor's principal value of largest size. A coupling is the size of eQVzz/h, for the isotope's tabulated quadrupole moment Q (Stone, IAEA, INDC(NDS)-0833, 2021). A site's number counts its element's sites in the structure's order.", "Spin–orbit coupling is left out, which can move the gradients at and beside Sb. In our tests it moved some heavy elements' by next to nothing, and Bi's in Bi₂Se₃ by over half.", "The remaining notes are on the crystal's structure and ground state.", "The gap of a halide in r²SCAN+rVV10 is typically 25 to 35% too narrow, by our tests.", "With spin–orbit coupling a gap in r²SCAN+rVV10 is usually too narrow, so it needn't be nearer the real one than the gap without."], "caution": "The crystal's structure or ground state is in some doubt; see the notes after the results.", "values": {"sites": {"Sb": {"Vzz_1e21_V_per_m2": -12.1, "asymmetry": 0.04, "isotope": "121Sb", "quadrupole_coupling_size_MHz": 159, "highest_NQR_line_MHz": 47.8}, "Se": {"Vzz_1e21_V_per_m2": -1.04, "asymmetry": 0.0}, "Br1": {"Vzz_1e21_V_per_m2": 3.79, "asymmetry": 0.0, "Vzz_axis": "along c", "isotope": "79Br", "quadrupole_coupling_size_MHz": 28.3, "highest_NQR_line_MHz": 14.2}, "Br2": {"Vzz_1e21_V_per_m2": -27.9, "asymmetry": 0.2, "Vzz_axis": "at 90° to its shortest bond (to Sb)", "isotope": "79Br", "quadrupole_coupling_size_MHz": 208, "highest_NQR_line_MHz": 105}, "Br3": {"Vzz_1e21_V_per_m2": -27.5, "asymmetry": 0.27, "Vzz_axis": "at 90° to its shortest bond (to Sb)", "isotope": "79Br", "quadrupole_coupling_size_MHz": 205, "highest_NQR_line_MHz": 104}}}, "structure": {"cell": {"a": 8.016, "c": 6.372}, "sites": [["Sb", "3d", 0.1624, 0.8376, 0], ["Se", "1a", 0, 0, 0.2471], ["Br", "1b", "1/3", "2/3", 0.7103], ["Br", "3d", 0.5026, 0.4974, 0.2485], ["Br", "3d", 0.8347, 0.1653, 0.7391]], "relaxed_in": "r²SCAN+rVV10", "starting_structure": "a calculated one, made by putting other elements into a structure from the Materials Project or the Crystallography Open Database and relaxing it with the learned potential PET-OMat"}, "ground_state": {"method": "r²SCAN+rVV10", "program": "dft", "energy_above_hull_meV_per_atom": 32, "magnetic_order": "none"}, "notes_on_the_results": {"notes": ["By Löwdin's projections, Br1's p orbital along the axis of Vzz holds 1.76 electrons, and the two across it 1.79 each on average; Br2's p orbital along the axis of Vzz holds 1.95 electrons, and the two across it 1.69 each on average; Br3's p orbital along the axis of Vzz holds 1.94 electrons, and the two across it 1.68 each on average. These counts move charge from anions to cations, so they compare only between sites with like neighbours, and to about 0.03 electron. In our tests such counts followed large changes of a gradient, but not always those of about 10%.", "The remaining notes are on the crystal's structure and ground state.", "Another structure of this formula, one from Alexandria in space group Cm, lies 5 meV per atom below the crystal."]}, "run_times": {"this_property": ["r²SCAN+rVV10 single point with electric field gradients (11 atoms, 150 k-points): 42 s on 4 vCPUs (Intel Xeon).", "r²SCAN+rVV10 single point (11 atoms, 150 k-points): 52 s on 4 vCPUs (Intel Xeon).", "Together these used 6.3 vCPU-minutes."]}}